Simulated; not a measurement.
{"formula": "NiRh2O4", "space_group": "I4_1md", "property": "surface energy and band edges", "of": {"face": "(1 1 0)", "terminations": ["Ni, with 2 O at 0.97 Å beneath it as cut", "2 O, with 2 Rh at 0.11 Å beneath it as cut"]}, "method": {"name": "r²SCAN+U (U = 2.4 eV on Ni) on a slab", "program": "dft"}, "notes": ["The cut breaks 11.2 Rh–O (2.04 to 2.06 Å) and 5.6 Ni–O (1.97 to 2.01 Å) bonds per nm², for the two new faces together.", "The slab's two sides differ, so its energy and stress are their means, and any pair of numbers is in the order of the terminations.", "With a U, the d or f electrons at a face may have several states, and no other was sought.", "The slab is bare and stoichiometric. A learned potential (PET-OMat) chose its cut.", "The remaining notes are on the crystal's structure and ground state.", "In our tests on oxides of divalent Mn or Ni, the gap in r²SCAN with a U was mostly too narrow, by up to 1.8 eV.", "r²SCAN+U can choose the wrong magnetic order, or give one to a crystal that really has none.", "With a U, an order of the d orbitals can distort a crystal far more than it really does."], "caution": "Some of these results are doubtful; see the notes after them.", "structure": {"cell": {"a": 6.106, "c": 8.269}, "sites": [["Ni", "4a", 0, 0, 0], ["Rh", "8b", 0, 0.2486, 0.6172], ["O", "8b", 0, 0.2196, 0.3685], ["O", "8b", 0, 0.2723, 0.8628]], "relaxed_in": "r²SCAN+U (U = 2.4 eV on Ni)", "starting_structure": "a calculated one from the Materials Project", "slab": {"atoms": 140, "thickness_A": 21.6, "surface_cell": {"a": 8.27, "b": 8.63, "gamma": 90.0}}}, "values": {"mean_surface_energy_J_per_m2": null, "ionisation_energy_eV": null, "electron_affinity_eV": null}, "ground_state": {"method": "r²SCAN+U", "program": "dft", "energy_above_hull_meV_per_atom": 50, "magnetic_order": "antiferromagnetic"}, "notes_on_the_results": {"notes": ["Those differ slightly, which adds to the error of any difference between the runs, and can by itself fail a check.", "As cut, the slab has an electric field inside, from a polar cut or from charge that passes between its sides, and it wasn't relaxed. Another termination of this face needn't have one. Such a field tilts a slab's levels, and makes its energy depend on its thickness. So its figures are unreliable, and none is given as a value.", "The remaining notes are on the crystal's structure and ground state.", "The crystal's relaxation began in space group I4_1/amd with 14 atoms in the primitive cell, and didn't keep that symmetry."], "on_the_method": {"known_error": "None applies, since it gives no value."}}, "run_times": {"this_property": ["The learned potential PET-OMat, first guess at the structure, which DFT may not use (28 atoms): 9 s on 4 vCPUs (Intel Xeon).", "The learned potential PET-OMat, screening and relaxations of candidate slabs, 4 runs: from 73 s (at most 96 atoms, 1 face) to 9.3 min (at most 184 atoms, 8 faces) on 16 vCPUs, summing to 17 min.", "r²SCAN+U single point, 17 runs (spin-polarised): from 77 s (56 atoms, 16 k-points, cell with vacuum) to 33 min (84 atoms, 81 k-points, cell with vacuum) on 16 vCPUs, summing to 3.3 h.", "r²SCAN+U single point, 3 runs (28 atoms, spin-polarised): from 20 s (48 k-points) to 37 s (54 k-points) on 4 vCPUs, summing to 85 s.", "r²SCAN+U single point, 4 runs (140 atoms, spin-polarised, cell with vacuum): from 17 min to 50 min (both of those: 54 k-points) on 32 vCPUs (AMD EPYC), summing to 2.5 h.", "r²SCAN+U relaxation in a fixed cell, with its SCF unconverged (84 atoms, 6 k-points, spin-polarised, cell with vacuum): 28 min on 16 vCPUs (Intel Xeon).", "r²SCAN+U relaxation in a fixed cell (84 atoms, 6 k-points, spin-polarised, cell with vacuum, 9 steps): 3.9 h on 32 vCPUs (AMD EPYC).", "r²SCAN+U relaxation in a fixed cell, 12 runs (spin-polarised): from 59 s (28 atoms, 40 k-points, 6 steps) to 24 min (84 atoms, 36 k-points, cell with vacuum, 6 steps) on 16 vCPUs, summing to 95 min.", "r²SCAN+U relaxation in a fixed cell (84 atoms, 24 k-points, spin-polarised, cell with vacuum, 6 steps): 24 s on one H100 GPU.", "r²SCAN+U relaxation in a fixed cell (140 atoms, 24 k-points, spin-polarised, cell with vacuum, 7 steps): 23 min on 32 vCPUs (AMD EPYC).", "HSE06 single point with band energies (28 atoms, 32 k-points, bands at 2 k-points, spin-polarised): 1.9 min on 16 vCPUs (AMD EPYC).", "r²SCAN+U single point with band energies (28 atoms, 32 k-points, bands at 1 k-point, spin-polarised): 33 s on 4 vCPUs (AMD EPYC).", "HSE06 single point, with its SCF unconverged (84 atoms, 8 k-points, spin-polarised, cell with vacuum): 40 min on 32 vCPUs (AMD EPYC).", "HSE06 single point, with its SCF unconverged (56 atoms, 16 k-points, spin-polarised, cell with vacuum): 55 min on 16 vCPUs (AMD EPYC).", "HSE06 single point, unfinished (84 atoms, 8 k-points, spin-polarised, cell with vacuum): 20 h on 32 vCPUs (AMD EPYC).", "HSE06 single point, unfinished (56 atoms, 16 k-points, spin-polarised, cell with vacuum): 20 h on 16 vCPUs (AMD EPYC).", "Together these used 1305 vCPU-hours and 24 s of an H100.", "These runs were for 6 cuts of its faces together."]}}